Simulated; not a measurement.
{"formula": "RbAg5Se3", "space_group": "P4/nbm", "property": "phonon-limited electrical resistivity", "method": {"name": "An attempt at harmonic phonons and their coupling to the electrons by linear response in r²SCAN, without spin–orbit coupling", "program": "dft", "known_error": "In our tests, several metals that have been made had an imaginary phonon in PBEsol, and of the 48 that didn't, three had one in r²SCAN."}, "notes": ["The remaining notes are on the crystal's structure and ground state.", "r²SCAN puts Cu's and Ag's filled d levels too high, so such a compound's gap is typically 0.6 to 1.1 eV too narrow, and can close."], "structure": {"origin_choice": 2, "cell": {"a": 6.001, "c": 11.458}, "sites": [["Rb", "2c", 0.75, 0.25, 0], ["Ag", "2b", 0.25, 0.25, 0.5], ["Ag", "8m", 0.0558, 0.9442, 0.3111], ["Se", "2d", 0.75, 0.25, 0.5], ["Se", "4g", 0.25, 0.25, 0.1758]], "relaxed_in": "r²SCAN", "starting_structure": "a measured one from the Crystallography Open Database"}, "values": {"resistivity_300K_microohm_cm": null}, "ground_state": {"method": "r²SCAN", "program": "dft", "energy_above_hull_meV_per_atom": 7, "magnetic_order": "none"}, "notes_on_the_results": {"notes": ["No value is given. In r²SCAN it has an imaginary harmonic phonon, of 2.6i meV at q = (0.5, 0.5, 0) in the reciprocal axes of the cell that is given. The crystal may distort, or be held by its atoms' own motion, or the functional may be wrong. A mode this small can also come from too few k-points. Over the two modes of that frequency, Se has 73% of the atoms' mean square displacement and Ag 27%. That displacement is 93% in the plane of a and b. Of the mean square motion between Se and its nearest neighbours (Ag), 3% is along the bonds and the rest across them."]}, "run_times": {"this_property": ["r²SCAN single point, 2 runs (18 atoms): 13 s (32 k-points) and 79 s (192 k-points) on 4 vCPUs (Intel Xeon).", "r²SCAN relaxation (18 atoms, 100 k-points, 2 steps): 12 s on 16 vCPUs (AMD EPYC).", "r²SCAN DFPT electron–phonon coupling with its ground state, Boltzmann resistivity and Eliashberg equations, stopped early after an imaginary phonon (18 atoms, 108 k-points, 4-point q-mesh): 8.0 min on 60 vCPUs (Intel Xeon).", "Together these used 8.1 vCPU-hours."]}}